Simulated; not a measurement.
{"formula": "Ti4ZnGeC2", "space_group": "P-6m2", "property": "optical response and colour of a metal", "method": {"name": "r²SCAN", "program": "dft", "known_error": "In our tests on 21 metals, its reflectance near 633 nm missed the measured one by 4 percentage points in the median, but by 19 to 28 in copper, TiN and AuAl₂, and in an earlier test by 38 in VN."}, "notes": ["The spectrum is that of independent particles, without local fields or spin–orbit coupling. The free electrons' damping isn't calculated, but taken as 0.1 eV. The transitions between bands are smeared by 0.1 eV, and their lifetimes, which would smooth peaks and dips, are left out.", "A reflectance is a flat surface's at normal incidence, and the colour is that of its mirror reflection in daylight. They and ε are means over polarisations. The film is free-standing and has that mean ε, and the sunlight is AM1.5G. The sphere is far smaller than the wavelength, and a value for a range is a mean over photon energy. The dip is the lowest clear local minimum from 390 to 750 nm, and its place is only rough.", "The lowest plasmon is taken as the first energy at which ε₁ rises through zero with an ε₂ under 2, or under 5 if that zero is sharp. The strongest peak of energy loss can lie far higher. Over 8 eV ε₁ often grazes zero, so the plasmon can be many eV wide, and another zero could have counted. Its energy hasn't been tested against measurement."], "values": {"unscreened_plasma_energy_of_free_electrons_eV": 3.5, "least_unscreened_plasma_energy_over_polarisations_eV": 1.59, "polarisation_of_plasmon_and_onset": "across c", "lowest_plasmon_eV": 17.02, "interband_onset_eV": null, "reflectance_percent": {"450 nm": 47, "550 nm": 47, "633 nm": 53, "650 nm": 54}, "permittivity_at_633_nm": {"ε1": -2.1, "ε2": 19}, "dip_in_reflectance": {"wavelength_nm": 410, "reflectance_percent": 41}, "interband_ε2": {"0.5 eV": 58, "0.75 eV": 44, "1 eV": 45, "1.25 eV": 25, "1.5 eV": 18, "2 eV": 17, "3 eV": 12, "5 eV": 11}, "plasmonic_quality_−ε1/ε2_at_633_nm": 0.12, "colour_CIELAB": {"L*": 75, "a*": 3, "b*": 2, "C*": 4}, "sunlight_absorbed_by_an_opaque_piece_percent": 45, "daylight_through_a_10_nm_film_percent": 30, "width_of_hyperbolic_range_eV": 0.0, "absorption_of_a_small_sphere_in_water_um2_per_um3": {"400 to 700 nm": 15, "700 to 1350 nm": 6.0}, "mean_interband_ε2_from_800_to_2500_nm": 38}, "structure": {"cell": {"a": 3.067, "c": 13.262}, "sites": [["Ti", "2g", 0, 0, 0.3421], ["Ti", "2h", "1/3", "2/3", 0.1688], ["Zn", "1a", 0, 0, 0], ["Ge", "1d", "1/3", "2/3", 0.5], ["C", "2i", "2/3", "1/3", 0.2546]], "relaxed_in": "r²SCAN", "starting_structure": "a calculated one from the Open Quantum Materials Database"}, "ground_state": {"method": "r²SCAN", "program": "dft", "energy_above_hull_meV_per_atom": 53, "magnetic_order": "none"}, "notes_on_the_results": {"notes": ["The free electrons' plasma energy is 3.50 eV (4.1 across c and 1.6 along c). The plasmon is given for light polarised across c, where the crystal conducts best. That polarisation's ε₁ first rises through zero at 0.70 eV, but with an ε₂ of 40 that is too damped to count as a plasmon. The lowest zero that is sharp, or has little loss, is the plasmon at 17.02 eV.", "Up to 8 eV, the mean ε₂ of the transitions between bands has a local peak of 15 at 5.6 eV. For light polarised across c, the ε₂ of the transitions between bands is already over 1 at 0.3 eV, the lowest energy that is looked at, so no onset is given. A clear window, in which it stays under 1 just above the plasmon, is looked for only where the plasmon lies under 5 eV.", "At 633 nm, by axis, ε is −5.1 + 23i across c and 3.8 + 10i along c. Depending on the polarisation, it reflects 60% across c and 38% along c, a contrast of 23 points by the unrounded values.", "The absorption of a small sphere of it in water has no strong, clear peak between 0.5 and 5 eV, but rises to 43 μm² per μm³ by 5 eV. The sphere's plasmon needs ε₁ near −3.5 and a small ε₂.", "From 4.36 eV to 5.52 eV, ε₁ is negative for one polarisation and positive for another, and that is the widest of several such stretches. But to count as hyperbolic it has to be larger in size than ε₂ in both, and no such range is 0.05 eV wide. Within that stretch it comes nearest at 4.64 eV, where ε is −2.5 + 11i across c and 3.0 + 9.8i along c."]}, "run_times": {"this_property": ["r²SCAN single point with independent-particle optics (8 atoms, 784 k-points, 97 bands, k·p interpolation between the k-points): 89 s on 4 vCPUs (AMD EPYC)."]}}